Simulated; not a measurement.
{"formula": "ScMgRu4Ga2", "space_group": "P4/mmm", "property": "Bader charges", "method": {"name": "r²SCAN, with Bader's analysis of the density", "program": "our DFT code", "known_error": "In our tests on over 100 crystals, our DFT code's and VASP's mean charges of an element differed by 0.01 e in the median, and by about 0.3 e at most, in perchlorates, where our DFT code's match a calculation with all the electrons."}, "notes": ["Sites are numbered by element in the order of the structure's list, and are given only where an element's atoms differ by 0.05 e or more.", "A Bader charge is not an oxidation state: in a salt it's usually smaller, and in an alloy it also counts how the atoms share the space.", "Our own script averages the atoms' charges, and gives any maximum of the density on a bond between two like atoms of a non-metal or metalloid to those atoms.", "Electrons between the atoms, as in an electride, count as an atom's unless the density has a maximum there."], "caution": "The crystal's structure or ground state is in some doubt; see the notes after the results.", "values": {"mean_charges_e": {"Sc": 1.5, "Mg": 1.58, "Ru": -0.9, "Ga": 0.25}, "charges_of_unlike_sites_e": {"Ga1": 0.31, "Ga2": 0.2}, "mean_basin_volumes_Å3": {"Sc": 9.3, "Mg": 4.8, "Ru": 19.1, "Ga": 12.7}}, "structure": {"cell": {"a": 4.359, "c": 6.098}, "sites": [["Sc", "1a", 0, 0, 0], ["Mg", "1d", 0.5, 0.5, 0.5], ["Ru", "4i", 0, 0.5, 0.2588], ["Ga", "1b", 0, 0, 0.5], ["Ga", "1c", 0.5, 0.5, 0]], "relaxed_in": "r²SCAN", "starting_structure": "a calculated one from the Open Quantum Materials Database"}, "ground_state": {"method": "r²SCAN", "program": "our DFT code", "energy_above_hull_meV_per_atom": 117, "magnetic_order": "ferromagnetic", "kind_of_order_is_decided_in_this_method": false}, "notes_on_the_results": {"notes": ["The remaining notes are on the crystal's structure and ground state.", "The magnetic order is undecided, since the lowest states are too close to rank with confidence. DFT often gives a metal weak moments that the real one lacks, so this one's may not be real.", "The ground state leaves out spin–orbit coupling, which is strong on Ru, and can change or remove the moments, and with them the order and any gap."]}, "run_times": {"this_property": ["Our DFT code, r²SCAN single point with Bader charges (8 atoms, 768 k-points, spin-polarised): 80 s on 4 vCPUs (Intel Xeon)."]}}